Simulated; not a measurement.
{"formula": "Ca3ZnSi2", "space_group": "Pnma", "property": "Bader charges", "method": {"name": "r²SCAN, with Bader's analysis of the density", "program": "our DFT code", "known_error": "In our tests on over 100 crystals, our DFT code's and VASP's mean charges of an element differed by 0.01 e in the median, and by about 0.3 e at most, in perchlorates, where our DFT code's match a calculation with all the electrons."}, "notes": ["Sites are numbered by element in the order of the structure's list, and are given only where an element's atoms differ by 0.05 e or more.", "A Bader charge is not an oxidation state: in a salt it's usually smaller, and in an alloy it also counts how the atoms share the space.", "Our own script averages the atoms' charges, and gives any maximum of the density on a bond between two like atoms of a non-metal or metalloid to those atoms.", "Electrons between the atoms, as in an electride, count as an atom's unless the density has a maximum there."], "values": {"mean_charges_e": {"Ca": 1.36, "Zn": -0.41, "Si": -1.83}, "charges_of_unlike_sites_e": {"Si1": -2.0, "Si2": -1.65}, "mean_basin_volumes_Å3": {"Ca": 15.8, "Zn": 22.1, "Si": 40.1}}, "structure": {"cell": {"a": 11.727, "b": 4.28, "c": 11.918}, "sites": [["Ca", "4c", 0.0589, 0.25, 0.1185], ["Ca", "4c", 0.1996, 0.25, 0.8123], ["Ca", "4c", 0.374, 0.25, 0.0611], ["Zn", "4c", 0.1294, 0.25, 0.3703], ["Si", "4c", 0.3056, 0.25, 0.4878], ["Si", "4c", 0.468, 0.25, 0.8166]], "relaxed_in": "r²SCAN", "starting_structure": "a calculated one from the Alexandria database"}, "ground_state": {"method": "r²SCAN", "program": "our DFT code", "energy_above_hull_meV_per_atom": 47, "magnetic_order": "none"}, "run_times": {"this_property": ["Our DFT code, r²SCAN single point with Bader charges (24 atoms, 144 k-points): 23 s on 16 vCPUs (AMD EPYC)."]}}